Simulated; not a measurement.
{"formula": "SbSI", "space_group": "Pnma", "property": "stiffness", "units": {"bulk modulus": "GPa", "isotropic shear modulus": "GPa", "isotropic Young's modulus": "GPa", "elastic constant C₁₁": "GPa", "elastic constant C₁₂": "GPa", "elastic constant C₁₃": "GPa", "elastic constant C₃₃": "GPa", "elastic constant C₄₄": "GPa", "elastic constant C₆₆": "GPa"}, "notes": ["The starting structure is a measured one from the Crystallography Open Database, with 12 atoms in the primitive cell.", "A method without structure_from relaxed the crystal itself. Its time sums all of its runs on this crystal, with any search of magnetic orders. A method with structure_from starts from that ground state, whose runs its time leaves out, and so does one with relaxed_again_from, which then relaxes the crystal by its own method. Runs on elements and free atoms, which many crystals share, are mostly left out too. Machines differ, so like runs' times can differ severalfold. K-points are counted before symmetry."], "calculated": {"the local density approximation": [{"method": "LDA", "program": "our DFT code", "structure_from": "LDA", "calculation": "small strains", "values": {"isotropic shear modulus": 14.5, "isotropic Young's modulus": 36.6, "isotropic Poisson's ratio": 0.265, "elastic constant C₁₁": 40.6, "elastic constant C₁₂": 16.2, "elastic constant C₁₃": 10.8, "elastic constant C₃₃": 37.5, "elastic constant C₄₄": 27.6, "elastic constant C₆₆": 13.2}, "details": {"elastic constant C₁₁": "with a, b and c as the axes of 8.29, 4.01 and 9.94 Å", "elastic constant C₁₂": "with a, b and c as the axes of 8.29, 4.01 and 9.94 Å", "elastic constant C₁₃": "with a, b and c as the axes of 8.29, 4.01 and 9.94 Å", "elastic constant C₃₃": "with a, b and c as the axes of 8.29, 4.01 and 9.94 Å", "elastic constant C₄₄": "with a, b and c as the axes of 8.29, 4.01 and 9.94 Å", "elastic constant C₆₆": "with a, b and c as the axes of 8.29, 4.01 and 9.94 Å"}, "vCPU_hours": 0.72, "longest_run": "Our DFT code, LDA relaxation in a fixed cell for the elastic constants (12 atoms, 60 k-points, 5 steps): 58 s on 4 vCPUs (Intel Xeon)", "time_is_shared_with": ["LDA, Hill's mean", "LDA, Reuss's bound, as under hydrostatic pressure"]}, {"method": "LDA, Hill's mean", "program": "our DFT code", "structure_from": "LDA", "calculation": "small strains", "values": {"bulk modulus": 26.0}, "vCPU_hours": 0.72, "longest_run": "Our DFT code, LDA relaxation in a fixed cell for the elastic constants (12 atoms, 60 k-points, 5 steps): 58 s on 4 vCPUs (Intel Xeon)", "time_is_shared_with": ["LDA, Reuss's bound, as under hydrostatic pressure", "LDA"]}, {"method": "LDA, Reuss's bound, as under hydrostatic pressure", "program": "our DFT code", "structure_from": "LDA", "calculation": "small strains", "values": {"bulk modulus": 24.4}, "vCPU_hours": 0.72, "longest_run": "Our DFT code, LDA relaxation in a fixed cell for the elastic constants (12 atoms, 60 k-points, 5 steps): 58 s on 4 vCPUs (Intel Xeon)", "time_is_shared_with": ["LDA, Hill's mean", "LDA"]}], "GGAs": [{"method": "AM05", "program": "VASP 6.6.1", "structure_from": "AM05", "calculation": "small strains", "values": {"isotropic shear modulus": 5.31, "isotropic Young's modulus": 12.2, "isotropic Poisson's ratio": 0.152, "elastic constant C₁₁": 9.7, "elastic constant C₁₂": 0.9, "elastic constant C₁₃": 1.0, "elastic constant C₃₃": 4.8, "elastic constant C₄₄": 5.8, "elastic constant C₆₆": 2.2}, "details": {"elastic constant C₁₁": "with a, b and c as the axes of 8.79, 4.05 and 10.87 Å", "elastic constant C₁₂": "with a, b and c as the axes of 8.79, 4.05 and 10.87 Å", "elastic constant C₁₃": "with a, b and c as the axes of 8.79, 4.05 and 10.87 Å", "elastic constant C₃₃": "with a, b and c as the axes of 8.79, 4.05 and 10.87 Å", "elastic constant C₄₄": "with a, b and c as the axes of 8.79, 4.05 and 10.87 Å", "elastic constant C₆₆": "with a, b and c as the axes of 8.79, 4.05 and 10.87 Å"}}, {"method": "AM05, Hill's mean", "program": "VASP 6.6.1", "structure_from": "AM05", "calculation": "small strains", "values": {"bulk modulus": 5.85}}, {"method": "AM05, Reuss's bound, as under hydrostatic pressure", "program": "VASP 6.6.1", "structure_from": "AM05", "calculation": "small strains", "values": {"bulk modulus": 3.58}}, {"method": "PBE", "program": "our DFT code", "structure_from": "PBE", "calculation": "small strains", "qualified_as": {"elastic constant C₁₁": "from a calculation that gave no moduli", "elastic constant C₁₂": "from a calculation that gave no moduli", "elastic constant C₁₃": "from a calculation that gave no moduli", "elastic constant C₃₃": "from a calculation that gave no moduli", "elastic constant C₄₄": "from a calculation that gave no moduli", "elastic constant C₆₆": "from a calculation that gave no moduli"}, "values": {"elastic constant C₁₁": 9.4, "elastic constant C₁₂": 1.1, "elastic constant C₁₃": 3.0, "elastic constant C₃₃": 7.2, "elastic constant C₄₄": 3.5, "elastic constant C₆₆": 0.1}, "details": {"elastic constant C₁₁": "with a, b and c as the axes of 9.06, 4.12 and 10.93 Å", "elastic constant C₁₂": "with a, b and c as the axes of 9.06, 4.12 and 10.93 Å", "elastic constant C₁₃": "with a, b and c as the axes of 9.06, 4.12 and 10.93 Å", "elastic constant C₃₃": "with a, b and c as the axes of 9.06, 4.12 and 10.93 Å", "elastic constant C₄₄": "with a, b and c as the axes of 9.06, 4.12 and 10.93 Å", "elastic constant C₆₆": "with a, b and c as the axes of 9.06, 4.12 and 10.93 Å"}, "vCPU_hours": 0.95, "longest_run": "Our DFT code, PBE relaxation in a fixed cell for the elastic constants (12 atoms, 60 k-points, 5 steps): 92 s on 4 vCPUs (AMD EPYC)"}, {"method": "PBEsol", "program": "our DFT code", "structure_from": "PBEsol", "calculation": "small strains", "values": {"isotropic shear modulus": 11.2, "isotropic Young's modulus": 28.0, "isotropic Poisson's ratio": 0.246, "elastic constant C₁₁": 28.8, "elastic constant C₁₂": 10.0, "elastic constant C₁₃": 7.2, "elastic constant C₃₃": 25.5, "elastic constant C₄₄": 19.8, "elastic constant C₆₆": 8.9}, "details": {"elastic constant C₁₁": "with a, b and c as the axes of 8.46, 4.04 and 10.17 Å", "elastic constant C₁₂": "with a, b and c as the axes of 8.46, 4.04 and 10.17 Å", "elastic constant C₁₃": "with a, b and c as the axes of 8.46, 4.04 and 10.17 Å", "elastic constant C₃₃": "with a, b and c as the axes of 8.46, 4.04 and 10.17 Å", "elastic constant C₄₄": "with a, b and c as the axes of 8.46, 4.04 and 10.17 Å", "elastic constant C₆₆": "with a, b and c as the axes of 8.46, 4.04 and 10.17 Å"}, "vCPU_hours": 0.7, "longest_run": "Our DFT code, PBEsol relaxation in a fixed cell for the elastic constants (12 atoms, 60 k-points, 8 steps): 44 s on 16 vCPUs (AMD EPYC)", "time_is_shared_with": ["PBEsol, Hill's mean", "PBEsol, Reuss's bound, as under hydrostatic pressure"]}, {"method": "PBEsol, Hill's mean", "program": "our DFT code", "structure_from": "PBEsol", "calculation": "small strains", "values": {"bulk modulus": 18.4}, "vCPU_hours": 0.7, "longest_run": "Our DFT code, PBEsol relaxation in a fixed cell for the elastic constants (12 atoms, 60 k-points, 8 steps): 44 s on 16 vCPUs (AMD EPYC)", "time_is_shared_with": ["PBEsol, Reuss's bound, as under hydrostatic pressure", "PBEsol"]}, {"method": "PBEsol, Reuss's bound, as under hydrostatic pressure", "program": "our DFT code", "structure_from": "PBEsol", "calculation": "small strains", "values": {"bulk modulus": 16.7}, "vCPU_hours": 0.7, "longest_run": "Our DFT code, PBEsol relaxation in a fixed cell for the elastic constants (12 atoms, 60 k-points, 8 steps): 44 s on 16 vCPUs (AMD EPYC)", "time_is_shared_with": ["PBEsol, Hill's mean", "PBEsol"]}, {"method": "revPBE", "program": "our DFT code", "structure_from": "revPBE", "calculation": "small strains", "qualified_as": {"elastic constant C₁₁": "from a calculation that gave no moduli", "elastic constant C₁₂": "from a calculation that gave no moduli", "elastic constant C₁₃": "from a calculation that gave no moduli", "elastic constant C₃₃": "from a calculation that gave no moduli", "elastic constant C₄₄": "from a calculation that gave no moduli", "elastic constant C₆₆": "from a calculation that gave no moduli"}, "caution": "Some of these results are doubtful; see the notes after them.", "values": {"elastic constant C₁₁": 0.8, "elastic constant C₁₂": -0.1, "elastic constant C₁₃": 0.2, "elastic constant C₃₃": 0.7, "elastic constant C₄₄": 0.0, "elastic constant C₆₆": -0.1}, "details": {"elastic constant C₁₁": "with a, b and c as the axes of 12.19, 4.21 and 12.21 Å", "elastic constant C₁₂": "with a, b and c as the axes of 12.19, 4.21 and 12.21 Å", "elastic constant C₁₃": "with a, b and c as the axes of 12.19, 4.21 and 12.21 Å", "elastic constant C₃₃": "with a, b and c as the axes of 12.19, 4.21 and 12.21 Å", "elastic constant C₄₄": "with a, b and c as the axes of 12.19, 4.21 and 12.21 Å", "elastic constant C₆₆": "with a, b and c as the axes of 12.19, 4.21 and 12.21 Å"}, "vCPU_hours": 1.7, "longest_run": "Our DFT code, revPBE relaxation in a fixed cell for the elastic constants (12 atoms, 32 k-points, 13 steps): 84 s on 16 vCPUs (Intel Xeon)", "notes_on_the_results": {"notes": ["Its relaxation moved far from the starting structure, so its bonding may differ from the real crystal's.", "Its layers, chains or molecules are all but unbound in this functional, so its volume probably depends on where the relaxation stopped."]}}, {"method": "RPBE", "program": "our DFT code", "structure_from": "RPBE", "calculation": "small strains", "qualified_as": {"elastic constant C₁₁": "from a calculation that gave no moduli", "elastic constant C₁₂": "from a calculation that gave no moduli", "elastic constant C₁₃": "from a calculation that gave no moduli", "elastic constant C₃₃": "from a calculation that gave no moduli", "elastic constant C₄₄": "from a calculation that gave no moduli", "elastic constant C₆₆": "from a calculation that gave no moduli"}, "caution": "Some of these results are doubtful; see the notes after them.", "values": {"elastic constant C₁₁": 1.6, "elastic constant C₁₂": 0.2, "elastic constant C₁₃": 0.5, "elastic constant C₃₃": 2.3, "elastic constant C₄₄": 0.0, "elastic constant C₆₆": -0.1}, "details": {"elastic constant C₁₁": "with a, b and c as the axes of 11.60, 4.23 and 11.90 Å", "elastic constant C₁₂": "with a, b and c as the axes of 11.60, 4.23 and 11.90 Å", "elastic constant C₁₃": "with a, b and c as the axes of 11.60, 4.23 and 11.90 Å", "elastic constant C₃₃": "with a, b and c as the axes of 11.60, 4.23 and 11.90 Å", "elastic constant C₄₄": "with a, b and c as the axes of 11.60, 4.23 and 11.90 Å", "elastic constant C₆₆": "with a, b and c as the axes of 11.60, 4.23 and 11.90 Å"}, "vCPU_hours": 1.1, "longest_run": "Our DFT code, RPBE relaxation in a fixed cell for the elastic constants (12 atoms, 32 k-points, 8 steps): 66 s on 16 vCPUs (Intel Xeon)", "notes_on_the_results": {"notes": ["Its relaxation moved far from the starting structure, so its bonding may differ from the real crystal's.", "Its layers, chains or molecules are all but unbound in this functional, so its volume probably depends on where the relaxation stopped."]}}], "GGAs with dispersion forces": [{"method": "optB86b-vdW", "program": "VASP 6.6.1", "structure_from": "optB86b-vdW", "calculation": "small strains", "values": {"elastic constant C₁₁": 33.2, "elastic constant C₃₃": 30.6, "elastic constant C₄₄": 22.0}, "details": {"elastic constant C₁₁": "with a, b and c as the axes of 8.53, 4.08 and 10.26 Å", "elastic constant C₃₃": "with a, b and c as the axes of 8.53, 4.08 and 10.26 Å", "elastic constant C₄₄": "with a, b and c as the axes of 8.53, 4.08 and 10.26 Å"}}, {"method": "optB86b-vdW, Hill's mean", "program": "VASP 6.6.1", "structure_from": "optB86b-vdW", "calculation": "small strains", "values": {"bulk modulus": 21.2}}, {"method": "optB86b-vdW, Reuss's bound, as under hydrostatic pressure", "program": "VASP 6.6.1", "structure_from": "optB86b-vdW", "calculation": "small strains", "values": {"bulk modulus": 20.1}}, {"method": "optB88-vdW", "program": "VASP 6.6.1", "structure_from": "optB88-vdW", "calculation": "small strains", "values": {"elastic constant C₁₁": 30.4, "elastic constant C₁₃": 10.4, "elastic constant C₃₃": 29.3, "elastic constant C₄₄": 18.7}, "details": {"elastic constant C₁₁": "with a, b and c as the axes of 8.65, 4.12 and 10.36 Å", "elastic constant C₁₃": "with a, b and c as the axes of 8.65, 4.12 and 10.36 Å", "elastic constant C₃₃": "with a, b and c as the axes of 8.65, 4.12 and 10.36 Å", "elastic constant C₄₄": "with a, b and c as the axes of 8.65, 4.12 and 10.36 Å"}}, {"method": "optB88-vdW, Hill's mean", "program": "VASP 6.6.1", "structure_from": "optB88-vdW", "calculation": "small strains", "values": {"bulk modulus": 20.1}}, {"method": "optB88-vdW, Reuss's bound, as under hydrostatic pressure", "program": "VASP 6.6.1", "structure_from": "optB88-vdW", "calculation": "small strains", "values": {"bulk modulus": 19.1}}, {"method": "PBE+D3", "program": "our DFT code", "structure_from": "PBE+D3", "calculation": "small strains", "values": {"isotropic shear modulus": 12.9, "isotropic Young's modulus": 32.4, "isotropic Poisson's ratio": 0.253, "elastic constant C₁₁": 35.2, "elastic constant C₁₂": 11.0, "elastic constant C₁₃": 8.9, "elastic constant C₃₃": 33.1, "elastic constant C₄₄": 24.7, "elastic constant C₆₆": 10.6}, "details": {"elastic constant C₁₁": "with a, b and c as the axes of 8.45, 4.06 and 10.11 Å", "elastic constant C₁₂": "with a, b and c as the axes of 8.45, 4.06 and 10.11 Å", "elastic constant C₁₃": "with a, b and c as the axes of 8.45, 4.06 and 10.11 Å", "elastic constant C₃₃": "with a, b and c as the axes of 8.45, 4.06 and 10.11 Å", "elastic constant C₄₄": "with a, b and c as the axes of 8.45, 4.06 and 10.11 Å", "elastic constant C₆₆": "with a, b and c as the axes of 8.45, 4.06 and 10.11 Å"}, "vCPU_hours": 0.5, "longest_run": "Our DFT code, PBE+D3 relaxation in a fixed cell for the elastic constants (12 atoms, 60 k-points, 6 steps): 87 s on 4 vCPUs (AMD EPYC)", "time_is_shared_with": ["PBE+D3, Hill's mean", "PBE+D3, Reuss's bound, as under hydrostatic pressure"]}, {"method": "PBE+D3, Hill's mean", "program": "our DFT code", "structure_from": "PBE+D3", "calculation": "small strains", "values": {"bulk modulus": 21.9}, "vCPU_hours": 0.5, "longest_run": "Our DFT code, PBE+D3 relaxation in a fixed cell for the elastic constants (12 atoms, 60 k-points, 6 steps): 87 s on 4 vCPUs (AMD EPYC)", "time_is_shared_with": ["PBE+D3, Reuss's bound, as under hydrostatic pressure", "PBE+D3"]}, {"method": "PBE+D3, Reuss's bound, as under hydrostatic pressure", "program": "our DFT code", "structure_from": "PBE+D3", "calculation": "small strains", "values": {"bulk modulus": 20.7}, "vCPU_hours": 0.5, "longest_run": "Our DFT code, PBE+D3 relaxation in a fixed cell for the elastic constants (12 atoms, 60 k-points, 6 steps): 87 s on 4 vCPUs (AMD EPYC)", "time_is_shared_with": ["PBE+D3, Hill's mean", "PBE+D3"]}, {"method": "rev-vdW-DF2", "program": "VASP 6.6.1", "structure_from": "rev-vdW-DF2", "calculation": "small strains", "values": {"elastic constant C₁₃": 9.5, "elastic constant C₃₃": 29.7, "elastic constant C₄₄": 21.3}, "details": {"elastic constant C₁₃": "with a, b and c as the axes of 8.54, 4.09 and 10.27 Å", "elastic constant C₃₃": "with a, b and c as the axes of 8.54, 4.09 and 10.27 Å", "elastic constant C₄₄": "with a, b and c as the axes of 8.54, 4.09 and 10.27 Å"}}, {"method": "rev-vdW-DF2, Hill's mean", "program": "VASP 6.6.1", "structure_from": "rev-vdW-DF2", "calculation": "small strains", "values": {"bulk modulus": 20.5}}, {"method": "rev-vdW-DF2, Reuss's bound, as under hydrostatic pressure", "program": "VASP 6.6.1", "structure_from": "rev-vdW-DF2", "calculation": "small strains", "values": {"bulk modulus": 19.4}}, {"method": "revPBE+D3", "program": "our DFT code", "structure_from": "revPBE+D3", "calculation": "small strains", "values": {"isotropic shear modulus": 17.0, "isotropic Young's modulus": 42.0, "isotropic Poisson's ratio": 0.237, "elastic constant C₁₁": 45.4, "elastic constant C₁₂": 14.3, "elastic constant C₁₃": 9.5, "elastic constant C₃₃": 41.7, "elastic constant C₄₄": 33.6, "elastic constant C₆₆": 16.7}, "details": {"elastic constant C₁₁": "with a, b and c as the axes of 8.30, 4.05 and 9.91 Å", "elastic constant C₁₂": "with a, b and c as the axes of 8.30, 4.05 and 9.91 Å", "elastic constant C₁₃": "with a, b and c as the axes of 8.30, 4.05 and 9.91 Å", "elastic constant C₃₃": "with a, b and c as the axes of 8.30, 4.05 and 9.91 Å", "elastic constant C₄₄": "with a, b and c as the axes of 8.30, 4.05 and 9.91 Å", "elastic constant C₆₆": "with a, b and c as the axes of 8.30, 4.05 and 9.91 Å"}, "vCPU_hours": 0.71, "longest_run": "Our DFT code, revPBE+D3 relaxation in a fixed cell for the elastic constants (12 atoms, 60 k-points, 4 steps): 54 s on 4 vCPUs (AMD EPYC)", "time_is_shared_with": ["revPBE+D3, Hill's mean", "revPBE+D3, Reuss's bound, as under hydrostatic pressure"]}, {"method": "revPBE+D3, Hill's mean", "program": "our DFT code", "structure_from": "revPBE+D3", "calculation": "small strains", "values": {"bulk modulus": 26.6}, "vCPU_hours": 0.71, "longest_run": "Our DFT code, revPBE+D3 relaxation in a fixed cell for the elastic constants (12 atoms, 60 k-points, 4 steps): 54 s on 4 vCPUs (AMD EPYC)", "time_is_shared_with": ["revPBE+D3, Reuss's bound, as under hydrostatic pressure", "revPBE+D3"]}, {"method": "revPBE+D3, Reuss's bound, as under hydrostatic pressure", "program": "our DFT code", "structure_from": "revPBE+D3", "calculation": "small strains", "values": {"bulk modulus": 25.5}, "vCPU_hours": 0.71, "longest_run": "Our DFT code, revPBE+D3 relaxation in a fixed cell for the elastic constants (12 atoms, 60 k-points, 4 steps): 54 s on 4 vCPUs (AMD EPYC)", "time_is_shared_with": ["revPBE+D3, Hill's mean", "revPBE+D3"]}, {"method": "rVV10", "program": "VASP 6.6.1", "structure_from": "rVV10", "calculation": "small strains", "values": {"isotropic shear modulus": 9.79, "isotropic Young's modulus": 25.6, "isotropic Poisson's ratio": 0.307, "elastic constant C₁₁": 33.1, "elastic constant C₁₂": 11.7, "elastic constant C₁₃": 12.3, "elastic constant C₃₃": 31.3, "elastic constant C₄₄": 18.7, "elastic constant C₆₆": 5.8}, "details": {"elastic constant C₁₁": "with a, b and c as the axes of 8.65, 4.15 and 10.39 Å", "elastic constant C₁₂": "with a, b and c as the axes of 8.65, 4.15 and 10.39 Å", "elastic constant C₁₃": "with a, b and c as the axes of 8.65, 4.15 and 10.39 Å", "elastic constant C₃₃": "with a, b and c as the axes of 8.65, 4.15 and 10.39 Å", "elastic constant C₄₄": "with a, b and c as the axes of 8.65, 4.15 and 10.39 Å", "elastic constant C₆₆": "with a, b and c as the axes of 8.65, 4.15 and 10.39 Å"}}, {"method": "rVV10, Hill's mean", "program": "VASP 6.6.1", "structure_from": "rVV10", "calculation": "small strains", "values": {"bulk modulus": 22.1}}, {"method": "rVV10, Reuss's bound, as under hydrostatic pressure", "program": "VASP 6.6.1", "structure_from": "rVV10", "calculation": "small strains", "values": {"bulk modulus": 21.2}}, {"method": "vdW-DF-cx", "program": "VASP 6.6.1", "structure_from": "vdW-DF-cx", "calculation": "small strains", "values": {"elastic constant C₁₁": 36.6, "elastic constant C₁₃": 9.0, "elastic constant C₃₃": 33.7, "elastic constant C₄₄": 26.0}, "details": {"elastic constant C₁₁": "with a, b and c as the axes of 8.44, 4.06 and 10.11 Å", "elastic constant C₁₃": "with a, b and c as the axes of 8.44, 4.06 and 10.11 Å", "elastic constant C₃₃": "with a, b and c as the axes of 8.44, 4.06 and 10.11 Å", "elastic constant C₄₄": "with a, b and c as the axes of 8.44, 4.06 and 10.11 Å"}}, {"method": "vdW-DF-cx, Hill's mean", "program": "VASP 6.6.1", "structure_from": "vdW-DF-cx", "calculation": "small strains", "values": {"bulk modulus": 22.6}}, {"method": "vdW-DF-cx, Reuss's bound, as under hydrostatic pressure", "program": "VASP 6.6.1", "structure_from": "vdW-DF-cx", "calculation": "small strains", "values": {"bulk modulus": 21.3}}, {"method": "vdW-DF3-opt2", "program": "VASP 6.6.1", "structure_from": "vdW-DF3-opt2", "calculation": "small strains", "values": {"isotropic shear modulus": 12.5, "isotropic Young's modulus": 31.6, "isotropic Poisson's ratio": 0.266, "elastic constant C₁₁": 34.8, "elastic constant C₁₂": 11.9, "elastic constant C₁₃": 10.3, "elastic constant C₃₃": 33.6, "elastic constant C₄₄": 23.7, "elastic constant C₆₆": 10.0}, "details": {"elastic constant C₁₁": "with a, b and c as the axes of 8.51, 4.08 and 10.18 Å", "elastic constant C₁₂": "with a, b and c as the axes of 8.51, 4.08 and 10.18 Å", "elastic constant C₁₃": "with a, b and c as the axes of 8.51, 4.08 and 10.18 Å", "elastic constant C₃₃": "with a, b and c as the axes of 8.51, 4.08 and 10.18 Å", "elastic constant C₄₄": "with a, b and c as the axes of 8.51, 4.08 and 10.18 Å", "elastic constant C₆₆": "with a, b and c as the axes of 8.51, 4.08 and 10.18 Å"}}, {"method": "vdW-DF3-opt2, Hill's mean", "program": "VASP 6.6.1", "structure_from": "vdW-DF3-opt2", "calculation": "small strains", "values": {"bulk modulus": 22.5}}, {"method": "vdW-DF3-opt2, Reuss's bound, as under hydrostatic pressure", "program": "VASP 6.6.1", "structure_from": "vdW-DF3-opt2", "calculation": "small strains", "values": {"bulk modulus": 21.4}}], "meta-GGAs": [{"method": "MS2", "program": "VASP 6.6.1", "structure_from": "MS2", "calculation": "small strains", "values": {"isotropic shear modulus": 8.41, "isotropic Young's modulus": 20.9, "isotropic Poisson's ratio": 0.245, "elastic constant C₁₁": 21.5, "elastic constant C₁₂": 5.1, "elastic constant C₁₃": 9.6, "elastic constant C₃₃": 13.2, "elastic constant C₄₄": 14.8, "elastic constant C₆₆": 9.1}, "details": {"elastic constant C₁₁": "with a, b and c as the axes of 8.70, 4.07 and 10.63 Å", "elastic constant C₁₂": "with a, b and c as the axes of 8.70, 4.07 and 10.63 Å", "elastic constant C₁₃": "with a, b and c as the axes of 8.70, 4.07 and 10.63 Å", "elastic constant C₃₃": "with a, b and c as the axes of 8.70, 4.07 and 10.63 Å", "elastic constant C₄₄": "with a, b and c as the axes of 8.70, 4.07 and 10.63 Å", "elastic constant C₆₆": "with a, b and c as the axes of 8.70, 4.07 and 10.63 Å"}}, {"method": "MS2, Hill's mean", "program": "VASP 6.6.1", "structure_from": "MS2", "calculation": "small strains", "values": {"bulk modulus": 13.7}}, {"method": "MS2, Reuss's bound, as under hydrostatic pressure", "program": "VASP 6.6.1", "structure_from": "MS2", "calculation": "small strains", "values": {"bulk modulus": 11.9}}, {"method": "OFR2", "program": "VASP 6.6.1", "structure_from": "OFR2", "calculation": "small strains", "values": {"isotropic shear modulus": 10.7, "isotropic Young's modulus": 26.6, "isotropic Poisson's ratio": 0.243, "elastic constant C₁₁": 25.4, "elastic constant C₁₂": 8.9, "elastic constant C₁₃": 7.0, "elastic constant C₃₃": 24.5, "elastic constant C₄₄": 18.8, "elastic constant C₆₆": 8.3}, "details": {"elastic constant C₁₁": "with a, b and c as the axes of 8.62, 4.06 and 10.25 Å", "elastic constant C₁₂": "with a, b and c as the axes of 8.62, 4.06 and 10.25 Å", "elastic constant C₁₃": "with a, b and c as the axes of 8.62, 4.06 and 10.25 Å", "elastic constant C₃₃": "with a, b and c as the axes of 8.62, 4.06 and 10.25 Å", "elastic constant C₄₄": "with a, b and c as the axes of 8.62, 4.06 and 10.25 Å", "elastic constant C₆₆": "with a, b and c as the axes of 8.62, 4.06 and 10.25 Å"}}, {"method": "OFR2, Hill's mean", "program": "VASP 6.6.1", "structure_from": "OFR2", "calculation": "small strains", "values": {"bulk modulus": 17.2}}, {"method": "OFR2, Reuss's bound, as under hydrostatic pressure", "program": "VASP 6.6.1", "structure_from": "OFR2", "calculation": "small strains", "values": {"bulk modulus": 15.6}}, {"method": "r²SCAN", "program": "our DFT code", "structure_from": "r²SCAN", "calculation": "small strains", "values": {"isotropic shear modulus": 8.06, "isotropic Young's modulus": 20.4, "isotropic Poisson's ratio": 0.265, "elastic constant C₁₁": 20.0, "elastic constant C₁₂": 5.6, "elastic constant C₁₃": 5.9, "elastic constant C₃₃": 22.2, "elastic constant C₄₄": 13.4, "elastic constant C₆₆": 3.8}, "details": {"elastic constant C₁₁": "with a, b and c as the axes of 8.89, 4.11 and 10.46 Å", "elastic constant C₁₂": "with a, b and c as the axes of 8.89, 4.11 and 10.46 Å", "elastic constant C₁₃": "with a, b and c as the axes of 8.89, 4.11 and 10.46 Å", "elastic constant C₃₃": "with a, b and c as the axes of 8.89, 4.11 and 10.46 Å", "elastic constant C₄₄": "with a, b and c as the axes of 8.89, 4.11 and 10.46 Å", "elastic constant C₆₆": "with a, b and c as the axes of 8.89, 4.11 and 10.46 Å"}, "vCPU_hours": 1.5, "longest_run": "Our DFT code, r²SCAN relaxation in a fixed cell for the elastic constants (12 atoms, 60 k-points, 11 steps): 71 s on 16 vCPUs (AMD EPYC)", "time_is_shared_with": ["r²SCAN, Hill's mean", "r²SCAN, Reuss's bound, as under hydrostatic pressure"]}, {"method": "r²SCAN", "program": "VASP 6.6.1", "structure_from": "r²SCAN", "calculation": "small strains", "values": {"isotropic shear modulus": 7.41, "isotropic Young's modulus": 18.8, "isotropic Poisson's ratio": 0.271, "elastic constant C₁₁": 19.7, "elastic constant C₁₂": 5.6, "elastic constant C₁₃": 6.0, "elastic constant C₃₃": 19.0, "elastic constant C₄₄": 13.5, "elastic constant C₆₆": 2.8}, "details": {"elastic constant C₁₁": "with a, b and c as the axes of 8.85, 4.11 and 10.55 Å", "elastic constant C₁₂": "with a, b and c as the axes of 8.85, 4.11 and 10.55 Å", "elastic constant C₁₃": "with a, b and c as the axes of 8.85, 4.11 and 10.55 Å", "elastic constant C₃₃": "with a, b and c as the axes of 8.85, 4.11 and 10.55 Å", "elastic constant C₄₄": "with a, b and c as the axes of 8.85, 4.11 and 10.55 Å", "elastic constant C₆₆": "with a, b and c as the axes of 8.85, 4.11 and 10.55 Å"}}, {"method": "r²SCAN+D3", "program": "our DFT code", "structure_from": "r²SCAN+D3", "calculation": "small strains", "values": {"isotropic shear modulus": 11.6, "isotropic Young's modulus": 29.1, "isotropic Poisson's ratio": 0.259, "elastic constant C₁₁": 29.8, "elastic constant C₁₂": 9.3, "elastic constant C₁₃": 8.6, "elastic constant C₃₃": 31.9, "elastic constant C₄₄": 20.8, "elastic constant C₆₆": 8.1}, "details": {"elastic constant C₁₁": "with a, b and c as the axes of 8.66, 4.08 and 10.25 Å", "elastic constant C₁₂": "with a, b and c as the axes of 8.66, 4.08 and 10.25 Å", "elastic constant C₁₃": "with a, b and c as the axes of 8.66, 4.08 and 10.25 Å", "elastic constant C₃₃": "with a, b and c as the axes of 8.66, 4.08 and 10.25 Å", "elastic constant C₄₄": "with a, b and c as the axes of 8.66, 4.08 and 10.25 Å", "elastic constant C₆₆": "with a, b and c as the axes of 8.66, 4.08 and 10.25 Å"}, "vCPU_hours": 1.1, "longest_run": "Our DFT code, r²SCAN+D3 relaxation in a fixed cell for the elastic constants (12 atoms, 60 k-points, 7 steps): 73 s on 16 vCPUs (AMD EPYC)", "time_is_shared_with": ["r²SCAN+D3, Hill's mean", "r²SCAN+D3, Reuss's bound, as under hydrostatic pressure"]}, {"method": "r²SCAN+D3, Hill's mean", "program": "our DFT code", "structure_from": "r²SCAN+D3", "calculation": "small strains", "values": {"bulk modulus": 20.1}, "vCPU_hours": 1.1, "longest_run": "Our DFT code, r²SCAN+D3 relaxation in a fixed cell for the elastic constants (12 atoms, 60 k-points, 7 steps): 73 s on 16 vCPUs (AMD EPYC)", "time_is_shared_with": ["r²SCAN+D3, Reuss's bound, as under hydrostatic pressure", "r²SCAN+D3"]}, {"method": "r²SCAN+D3, Reuss's bound, as under hydrostatic pressure", "program": "our DFT code", "structure_from": "r²SCAN+D3", "calculation": "small strains", "values": {"bulk modulus": 18.8}, "vCPU_hours": 1.1, "longest_run": "Our DFT code, r²SCAN+D3 relaxation in a fixed cell for the elastic constants (12 atoms, 60 k-points, 7 steps): 73 s on 16 vCPUs (AMD EPYC)", "time_is_shared_with": ["r²SCAN+D3, Hill's mean", "r²SCAN+D3"]}, {"method": "r²SCAN+D4", "program": "our DFT code", "structure_from": "r²SCAN+D4", "calculation": "small strains", "values": {"isotropic shear modulus": 10.7, "isotropic Young's modulus": 27.0, "isotropic Poisson's ratio": 0.26, "elastic constant C₁₁": 27.4, "elastic constant C₁₂": 8.5, "elastic constant C₁₃": 8.1, "elastic constant C₃₃": 29.4, "elastic constant C₄₄": 18.9, "elastic constant C₆₆": 7.0}, "details": {"elastic constant C₁₁": "with a, b and c as the axes of 8.71, 4.09 and 10.30 Å", "elastic constant C₁₂": "with a, b and c as the axes of 8.71, 4.09 and 10.30 Å", "elastic constant C₁₃": "with a, b and c as the axes of 8.71, 4.09 and 10.30 Å", "elastic constant C₃₃": "with a, b and c as the axes of 8.71, 4.09 and 10.30 Å", "elastic constant C₄₄": "with a, b and c as the axes of 8.71, 4.09 and 10.30 Å", "elastic constant C₆₆": "with a, b and c as the axes of 8.71, 4.09 and 10.30 Å"}, "vCPU_hours": 1.7, "longest_run": "Our DFT code, r²SCAN+D4 relaxation in a fixed cell for the elastic constants (12 atoms, 60 k-points, 7 steps): 1.7 min on 16 vCPUs (Intel Xeon)", "time_is_shared_with": ["r²SCAN+D4, Hill's mean", "r²SCAN+D4, Reuss's bound, as under hydrostatic pressure"]}, {"method": "r²SCAN+D4, Hill's mean", "program": "our DFT code", "structure_from": "r²SCAN+D4", "calculation": "small strains", "values": {"bulk modulus": 18.8}, "vCPU_hours": 1.7, "longest_run": "Our DFT code, r²SCAN+D4 relaxation in a fixed cell for the elastic constants (12 atoms, 60 k-points, 7 steps): 1.7 min on 16 vCPUs (Intel Xeon)", "time_is_shared_with": ["r²SCAN+D4, Reuss's bound, as under hydrostatic pressure", "r²SCAN+D4"]}, {"method": "r²SCAN+D4, Reuss's bound, as under hydrostatic pressure", "program": "our DFT code", "structure_from": "r²SCAN+D4", "calculation": "small strains", "values": {"bulk modulus": 17.4}, "vCPU_hours": 1.7, "longest_run": "Our DFT code, r²SCAN+D4 relaxation in a fixed cell for the elastic constants (12 atoms, 60 k-points, 7 steps): 1.7 min on 16 vCPUs (Intel Xeon)", "time_is_shared_with": ["r²SCAN+D4, Hill's mean", "r²SCAN+D4"]}, {"method": "r²SCAN+rVV10", "program": "our DFT code", "structure_from": "r²SCAN+rVV10", "calculation": "small strains", "values": {"isotropic shear modulus": 12.3, "isotropic Young's modulus": 30.9, "isotropic Poisson's ratio": 0.26, "elastic constant C₁₁": 32.0, "elastic constant C₁₂": 10.6, "elastic constant C₁₃": 9.4, "elastic constant C₃₃": 33.7, "elastic constant C₄₄": 22.3, "elastic constant C₆₆": 9.2}, "details": {"elastic constant C₁₁": "with a, b and c as the axes of 8.63, 4.09 and 10.23 Å", "elastic constant C₁₂": "with a, b and c as the axes of 8.63, 4.09 and 10.23 Å", "elastic constant C₁₃": "with a, b and c as the axes of 8.63, 4.09 and 10.23 Å", "elastic constant C₃₃": "with a, b and c as the axes of 8.63, 4.09 and 10.23 Å", "elastic constant C₄₄": "with a, b and c as the axes of 8.63, 4.09 and 10.23 Å", "elastic constant C₆₆": "with a, b and c as the axes of 8.63, 4.09 and 10.23 Å"}, "vCPU_hours": 2.4, "longest_run": "Our DFT code, r²SCAN+rVV10 relaxation in a fixed cell for the elastic constants (12 atoms, 60 k-points, 7 steps): 1.9 min on 16 vCPUs (Intel Xeon)", "time_is_shared_with": ["r²SCAN+rVV10, Hill's mean", "r²SCAN+rVV10, Reuss's bound, as under hydrostatic pressure"]}, {"method": "r²SCAN+rVV10, Hill's mean", "program": "our DFT code", "structure_from": "r²SCAN+rVV10", "calculation": "small strains", "values": {"bulk modulus": 21.5}, "vCPU_hours": 2.4, "longest_run": "Our DFT code, r²SCAN+rVV10 relaxation in a fixed cell for the elastic constants (12 atoms, 60 k-points, 7 steps): 1.9 min on 16 vCPUs (Intel Xeon)", "time_is_shared_with": ["r²SCAN+rVV10, Reuss's bound, as under hydrostatic pressure", "r²SCAN+rVV10"]}, {"method": "r²SCAN+rVV10, Reuss's bound, as under hydrostatic pressure", "program": "our DFT code", "structure_from": "r²SCAN+rVV10", "calculation": "small strains", "values": {"bulk modulus": 20.2}, "vCPU_hours": 2.4, "longest_run": "Our DFT code, r²SCAN+rVV10 relaxation in a fixed cell for the elastic constants (12 atoms, 60 k-points, 7 steps): 1.9 min on 16 vCPUs (Intel Xeon)", "time_is_shared_with": ["r²SCAN+rVV10, Hill's mean", "r²SCAN+rVV10"]}, {"method": "r²SCAN, Hill's mean", "program": "our DFT code", "structure_from": "r²SCAN", "calculation": "small strains", "values": {"bulk modulus": 14.4}, "vCPU_hours": 1.5, "longest_run": "Our DFT code, r²SCAN relaxation in a fixed cell for the elastic constants (12 atoms, 60 k-points, 11 steps): 71 s on 16 vCPUs (AMD EPYC)", "time_is_shared_with": ["r²SCAN, Reuss's bound, as under hydrostatic pressure", "r²SCAN"]}, {"method": "r²SCAN, Hill's mean", "program": "VASP 6.6.1", "structure_from": "r²SCAN", "calculation": "small strains", "values": {"bulk modulus": 13.7}}, {"method": "r²SCAN, Reuss's bound, as under hydrostatic pressure", "program": "our DFT code", "structure_from": "r²SCAN", "calculation": "small strains", "values": {"bulk modulus": 12.9}, "vCPU_hours": 1.5, "longest_run": "Our DFT code, r²SCAN relaxation in a fixed cell for the elastic constants (12 atoms, 60 k-points, 11 steps): 71 s on 16 vCPUs (AMD EPYC)", "time_is_shared_with": ["r²SCAN, Hill's mean", "r²SCAN"]}, {"method": "r²SCAN, Reuss's bound, as under hydrostatic pressure", "program": "VASP 6.6.1", "structure_from": "r²SCAN", "calculation": "small strains", "values": {"bulk modulus": 12.1}}, {"method": "SCAN", "program": "VASP 6.6.1", "structure_from": "SCAN", "calculation": "small strains", "values": {"elastic constant C₁₁": 23.8, "elastic constant C₁₂": 6.2, "elastic constant C₁₃": 9.0, "elastic constant C₃₃": 25.3, "elastic constant C₄₄": 15.9}, "details": {"elastic constant C₁₁": "with a, b and c as the axes of 8.76, 4.10 and 10.46 Å", "elastic constant C₁₂": "with a, b and c as the axes of 8.76, 4.10 and 10.46 Å", "elastic constant C₁₃": "with a, b and c as the axes of 8.76, 4.10 and 10.46 Å", "elastic constant C₃₃": "with a, b and c as the axes of 8.76, 4.10 and 10.46 Å", "elastic constant C₄₄": "with a, b and c as the axes of 8.76, 4.10 and 10.46 Å"}}, {"method": "SCAN, Hill's mean", "program": "VASP 6.6.1", "structure_from": "SCAN", "calculation": "small strains", "values": {"bulk modulus": 17.5}}, {"method": "SCAN, Reuss's bound, as under hydrostatic pressure", "program": "VASP 6.6.1", "structure_from": "SCAN", "calculation": "small strains", "values": {"bulk modulus": 15.9}}], "hybrid functionals": [{"method": "HSE06+D3", "program": "our DFT code", "structure_from": "HSE06+D3", "calculation": "small strains in HSE06", "notes": ["Our DFT code strained the relaxed crystal in HSE06+D3. Its stresses are corrected for a coarse k-mesh by runs of r²SCAN+rVV10."], "values": {"isotropic shear modulus": 16.4, "isotropic Young's modulus": 40.5, "isotropic Poisson's ratio": 0.237, "elastic constant C₁₁": 41.8, "elastic constant C₁₂": 13.7, "elastic constant C₁₃": 9.8, "elastic constant C₃₃": 39.7, "elastic constant C₄₄": 31.2, "elastic constant C₆₆": 15.1}, "details": {"elastic constant C₁₁": "with a, b and c as the axes of 8.32, 4.02 and 9.96 Å", "elastic constant C₁₂": "with a, b and c as the axes of 8.32, 4.02 and 9.96 Å", "elastic constant C₁₃": "with a, b and c as the axes of 8.32, 4.02 and 9.96 Å", "elastic constant C₃₃": "with a, b and c as the axes of 8.32, 4.02 and 9.96 Å", "elastic constant C₄₄": "with a, b and c as the axes of 8.32, 4.02 and 9.96 Å", "elastic constant C₆₆": "with a, b and c as the axes of 8.32, 4.02 and 9.96 Å"}, "vCPU_hours": 9.4, "longest_run": "Our DFT code, HSE06+D3 relaxation in a fixed cell for the elastic constants (12 atoms, 20 k-points, 5 steps): 7.3 min on 16 vCPUs (AMD EPYC)", "time_is_shared_with": ["HSE06+D3, Hill's mean", "HSE06+D3, Reuss's bound, as under hydrostatic pressure"]}, {"method": "HSE06+D3, Hill's mean", "program": "our DFT code", "structure_from": "HSE06+D3", "calculation": "small strains in HSE06", "notes": ["Our DFT code strained the relaxed crystal in HSE06+D3. Its stresses are corrected for a coarse k-mesh by runs of r²SCAN+rVV10."], "values": {"bulk modulus": 25.6}, "vCPU_hours": 9.4, "longest_run": "Our DFT code, HSE06+D3 relaxation in a fixed cell for the elastic constants (12 atoms, 20 k-points, 5 steps): 7.3 min on 16 vCPUs (AMD EPYC)", "time_is_shared_with": ["HSE06+D3, Reuss's bound, as under hydrostatic pressure", "HSE06+D3"]}, {"method": "HSE06+D3, Reuss's bound, as under hydrostatic pressure", "program": "our DFT code", "structure_from": "HSE06+D3", "calculation": "small strains in HSE06", "notes": ["Our DFT code strained the relaxed crystal in HSE06+D3. Its stresses are corrected for a coarse k-mesh by runs of r²SCAN+rVV10."], "values": {"bulk modulus": 24.3}, "vCPU_hours": 9.4, "longest_run": "Our DFT code, HSE06+D3 relaxation in a fixed cell for the elastic constants (12 atoms, 20 k-points, 5 steps): 7.3 min on 16 vCPUs (AMD EPYC)", "time_is_shared_with": ["HSE06+D3, Hill's mean", "HSE06+D3"]}, {"method": "HSEsol", "program": "our DFT code", "structure_from": "HSEsol", "calculation": "small strains in a hybrid", "notes": ["Our DFT code strained the relaxed crystal in HSEsol. Its stresses are corrected for a coarse k-mesh by runs of r²SCAN."], "values": {"isotropic shear modulus": 10.5, "isotropic Young's modulus": 26.2, "isotropic Poisson's ratio": 0.244, "elastic constant C₁₁": 26.3, "elastic constant C₁₂": 8.7, "elastic constant C₁₃": 6.7, "elastic constant C₃₃": 23.3, "elastic constant C₄₄": 18.3, "elastic constant C₆₆": 6.8}, "details": {"elastic constant C₁₁": "with a, b and c as the axes of 8.54, 4.04 and 10.24 Å", "elastic constant C₁₂": "with a, b and c as the axes of 8.54, 4.04 and 10.24 Å", "elastic constant C₁₃": "with a, b and c as the axes of 8.54, 4.04 and 10.24 Å", "elastic constant C₃₃": "with a, b and c as the axes of 8.54, 4.04 and 10.24 Å", "elastic constant C₄₄": "with a, b and c as the axes of 8.54, 4.04 and 10.24 Å", "elastic constant C₆₆": "with a, b and c as the axes of 8.54, 4.04 and 10.24 Å"}, "vCPU_hours": 11, "longest_run": "Our DFT code, HSEsol relaxation in a fixed cell for the elastic constants (12 atoms, 20 k-points, 8 steps): 9.9 min on 16 vCPUs (AMD EPYC)", "time_is_shared_with": ["HSEsol, Hill's mean", "HSEsol, Reuss's bound, as under hydrostatic pressure"]}, {"method": "HSEsol, Hill's mean", "program": "our DFT code", "structure_from": "HSEsol", "calculation": "small strains in a hybrid", "notes": ["Our DFT code strained the relaxed crystal in HSEsol. Its stresses are corrected for a coarse k-mesh by runs of r²SCAN."], "values": {"bulk modulus": 17.1}, "vCPU_hours": 11, "longest_run": "Our DFT code, HSEsol relaxation in a fixed cell for the elastic constants (12 atoms, 20 k-points, 8 steps): 9.9 min on 16 vCPUs (AMD EPYC)", "time_is_shared_with": ["HSEsol, Reuss's bound, as under hydrostatic pressure", "HSEsol"]}, {"method": "HSEsol, Reuss's bound, as under hydrostatic pressure", "program": "our DFT code", "structure_from": "HSEsol", "calculation": "small strains in a hybrid", "notes": ["Our DFT code strained the relaxed crystal in HSEsol. Its stresses are corrected for a coarse k-mesh by runs of r²SCAN."], "values": {"bulk modulus": 15.3}, "vCPU_hours": 11, "longest_run": "Our DFT code, HSEsol relaxation in a fixed cell for the elastic constants (12 atoms, 20 k-points, 8 steps): 9.9 min on 16 vCPUs (AMD EPYC)", "time_is_shared_with": ["HSEsol, Hill's mean", "HSEsol"]}, {"method": "r²SCANh", "program": "our DFT code", "structure_from": "r²SCANh", "calculation": "small strains in a hybrid", "qualified_as": {"elastic constant C₁₁": "from a calculation that gave no moduli", "elastic constant C₁₂": "from a calculation that gave no moduli", "elastic constant C₁₃": "from a calculation that gave no moduli", "elastic constant C₃₃": "from a calculation that gave no moduli", "elastic constant C₄₄": "from a calculation that gave no moduli", "elastic constant C₆₆": "from a calculation that gave no moduli"}, "notes": ["Our DFT code strained the relaxed crystal in r²SCANh. Its stresses are corrected for a coarse k-mesh by runs of r²SCAN."], "caution": "Some of these results are doubtful; see the notes after them.", "values": {"elastic constant C₁₁": 20.0, "elastic constant C₁₂": 5.9, "elastic constant C₁₃": 5.8, "elastic constant C₃₃": 20.3, "elastic constant C₄₄": 12.8, "elastic constant C₆₆": -1.5}, "details": {"elastic constant C₁₁": "with a, b and c as the axes of 8.87, 4.10 and 10.49 Å", "elastic constant C₁₂": "with a, b and c as the axes of 8.87, 4.10 and 10.49 Å", "elastic constant C₁₃": "with a, b and c as the axes of 8.87, 4.10 and 10.49 Å", "elastic constant C₃₃": "with a, b and c as the axes of 8.87, 4.10 and 10.49 Å", "elastic constant C₄₄": "with a, b and c as the axes of 8.87, 4.10 and 10.49 Å", "elastic constant C₆₆": "with a, b and c as the axes of 8.87, 4.10 and 10.49 Å"}, "vCPU_hours": 13, "longest_run": "Our DFT code, r²SCANh relaxation in a fixed cell for the elastic constants (12 atoms, 20 k-points, 10 steps): 11 min on 16 vCPUs (AMD EPYC)", "notes_on_the_results": {"notes": ["The crystal is mechanically unstable, and has no moduli: the strain ε₆ lowers its energy. That strain's stiffness is so near zero that a small error could reverse this."]}}]}, "without_a_value": [{"methods": ["small strains, on BLYP in our DFT code"], "why": "It ran, and gave no value of this that we count. Its report says: Stiffness: a strain of about 1% moves atoms by up to 0.19 Å, too far for the stresses to be taken as linear in it, so there are no reliable elastic constants."}, {"methods": ["small strains, on BEEF-vdW in VASP"], "why": "It ran, and gave no value of this that we count. Its report says: Stiffness: no reliable result. Two cells with opposite strains lie on average 0.12 meV per atom lower than they would if their stress were linear in the strain, so the stresses give no reliable elastic constants. That happens where the atoms are about to shift off their places, and any strain of that kind tips them."}, {"methods": ["small strains, on vdW-DF2 in VASP"], "why": "It ran, and gave no value of this that we count. Its report says: Stiffness: a strain of about 1% moves atoms by up to 0.16 Å, too far for the stresses to be taken as linear in it, so there are no reliable elastic constants."}, {"methods": ["small strains, on LAK in VASP"], "why": "It ran, and gave no value of this that we count. Its report says: Stiffness: a strain of about 1% moves atoms by up to 0.30 Å, and that cell ends about 5 meV per atom below the relaxed crystal. So the crystal is unstable, or only a small barrier keeps it from a lower structure, and there are no reliable elastic constants."}, {"methods": ["small strains in a hybrid, on PBE0 in our DFT code"], "why": "It ran, and gave no value of this that we count. Its report says: Stiffness: a strain of about 1% moves atoms by up to 0.18 Å, too far for the stresses to be taken as linear in it, so there are no reliable elastic constants."}, {"methods": ["small strains in a hybrid, on B3LYP in our DFT code"], "why": "It ran, and gave no value of this that we count. Its report says: There are no elastic constants in B3LYP. The strained cells are first relaxed in r²SCAN, from the hybrid's structure. There a strain of about 1% moves atoms by up to 0.19 Å, too far for the stresses to be taken as linear in it. So in that functional, and at that lattice, the crystal is very soft along that motion, or unstable."}, {"methods": ["small strains in a hybrid, on r²SCAN0 in our DFT code"], "why": "It ran, and gave no value of this that we count. Its report says: Stiffness: a strain of about 1% moves atoms by up to 0.22 Å, too far for the stresses to be taken as linear in it, so there are no reliable elastic constants."}]}